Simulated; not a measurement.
{"formula": "IrPS", "space_group": "P2_13", "property": "point defect", "of": {"defect": "Ir vacancy"}, "method": {"name": "r²SCAN supercell at one k-point, searched from several starting structures in PBEsol, corrected for its size, and set against HSE06's band edges", "program": "VASP 6.6.1, with our DFT code for the band edges and the permittivity, and pydefect 0.10.1 for the correction"}, "notes": ["Two or more of the vacancy's holes can bond the anions around it in many ways, and the search began from few of those. In our tests on cations' vacancies a wider one lowered some states by over 1 eV, and changed the stable charges of 25 of 38, mostly by adding a positive one low in the gap. So at the charges that hold that many holes the energy may be too high, and a stable charge or a level may be missing or wrong.", "The remaining notes are on the crystal's structure and ground state.", "The gap in r²SCAN is typically 20 to 30% too narrow, by our tests."], "structure": {"cell": {"a": 5.667}, "sites": [["Ir", "4a", 0.2562, 0.2562, 0.2562], ["P", "4a", 0.8616, 0.8616, 0.8616], ["S", "4a", 0.64, 0.64, 0.64]], "relaxed_in": "r²SCAN", "starting_structure": "a calculated one from the Materials Project"}, "values": {"host_band_gap_eV": 2.71, "stable_charges": [3, 2, 1, 0, -1, -2, -3], "further_charges_may_be_stable": true, "transition_levels": [{"charges": "+3/+2", "above_valence_band_eV": 0.52, "below_conduction_band_eV": 2.19}, {"charges": "+2/+1", "above_valence_band_eV": 0.71, "below_conduction_band_eV": 2.0}, {"charges": "+1/0", "above_valence_band_eV": 0.89, "below_conduction_band_eV": 1.82}, {"charges": "0/-1", "above_valence_band_eV": 1.45, "below_conduction_band_eV": 1.26}, {"charges": "-1/-2", "above_valence_band_eV": 1.82, "below_conduction_band_eV": 0.89}, {"charges": "-2/-3", "above_valence_band_eV": 2.1, "below_conduction_band_eV": 0.62}], "formation_energy_with_fermi_level_at_valence_band_top_eV": {"+3": 1.18, "+2": 1.7, "+1": 2.41, "0": 3.3, "-1": 4.75, "-2": 6.57, "-3": 8.67}, "formation_energy_with_fermi_level_in_mid_gap_eV": 3.3, "growth_for_these_energies": {"favours_the_defect": "most", "chemical_potentials_from_elements_at_0_K_eV": {"Ir": -2.13}, "in_equilibrium_with": ["solid IrP₃ from the Materials Project", "solid P₄S₉ from the Materials Project"]}, "opposite_growth": {"chemical_potentials_from_elements_at_0_K_eV": {"Ir": 0.0}, "in_equilibrium_with": ["elemental Ir"], "adds_to_formation_energy_eV": 2.13}, "unpaired_electrons": {"+3": 0, "+2": 1, "+1": null, "0": null, "-1": 2, "-2": 1, "-3": 0}, "capture_of_a_carrier": {"charge_before": -1, "captures": "hole", "zero_phonon_line_eV": 1.45, "relaxation_energy_eV": 0.16, "mean_phonon_energy_meV": 35, "huang_rhys_factor": 4.5, "classical_barrier_to_nonradiative_capture_eV": 2.68, "emission_peak_if_radiative_eV": 1.29, "emission_width_at_300_K_eV": 0.23}}, "ground_state": {"method": "r²SCAN", "program": "our DFT code", "energy_above_hull_meV_per_atom": 14, "magnetic_order": "none"}, "notes_on_the_results": {"notes": ["Charges from +3 to −3 were calculated, in a supercell of 48 atoms whose images lie 9.8 Å apart. There, at one mean-value k-point, away from Γ, VASP relaxed 22 defect structures with PBEsol, and then, with r²SCAN, the best at each charge that the defect held. A relaxation stops, often at its first step in the second functional, once it is predicted to gain under 4 meV more in the first or 8 meV in the second, and that gain is counted. One that runs out of steps may have up to 50 meV left. The size correction (after Kumagai and Oba) uses a static permittivity of 15.6.", "Aligned by the mean electrostatic potential, HSE06's valence-band top lies 0.39 eV below r²SCAN's, and its conduction-band bottom 0.19 eV above r²SCAN's, whose gap is 2.13 eV with the supercell's settings. These values leave out spin–orbit coupling, which narrows the ground state's gap by 0.06 eV. Unless it is said below, a deep level stays put while those edges move, so its depth changes by that edge's shift.", "At a charge of +1, with two unpaired electrons and 42% of the atoms' spin on two P, its 3 nearest P (at first 2.34 Å away) move about 0.2 Å outwards, and its 3 nearest S (at first 2.41 Å away) move by under 0.05 Å on average. At a charge of 0, with one unpaired electron and 50% of the atoms' spin on three P, its 3 nearest P (at first 2.34 Å away) move about 0.15 Å outwards, and its 3 nearest S (at first 2.41 Å away) move by under 0.05 Å on average. At a charge of +2, with one unpaired electron and 39% of the atoms' spin on one P, its 3 nearest P (at first 2.34 Å away) move by 0.2 to 0.4 Å outwards, and its 3 nearest S (at first 2.41 Å away) move by under 0.05 Å on average. At a charge of +3, its 3 nearest P (at first 2.34 Å away) move about 0.4 Å outwards, and its 3 nearest S (at first 2.41 Å away) move about 0.05 Å inwards. At a charge of −1, with two unpaired electrons and 50% of the atoms' spin on three P and one Ir, its 3 nearest P (at first 2.34 Å away) move about 0.05 Å outwards, and its 3 nearest S (at first 2.41 Å away) move by under 0.05 Å on average.", "At a charge of −1 the defect can capture a hole from the valence-band top, which frees 1.45 eV. The atoms then move, by 1.1 amu^½ Å in mass-weighted distance, and give 0.16 eV to phonons, so the emission peaks at 1.29 eV. Of that relaxation, 0.02 eV is the correction for the cell's size, mostly for the ions' polarisation beyond it. The motion and its forces are only those within the cell. By the forces that set off that motion, the phonons' mean energy is 35 meV, and so the Huang–Rhys factor is 4.5. That makes the band 0.17 eV wide at half its height in the cold, and 0.23 eV at 300 K. The two states' parabolas cross 2.7 eV up, which is the classical barrier to capture without light. Any error in HSE06's gap passes into these energies. Stiff modes rule the phonons' mean energy, so the Huang–Rhys factor is a lower bound. In our tests in GaN, this method's emission peaks were 0.15 to 0.9 eV too low.", "The spin isn't settled, since with no unpaired electrons the charge of +1 lies only about 0.08 eV higher than with two; and with three unpaired electrons the charge of 0 lies only about 0.13 eV higher than with one.", "The size correction reaches 1.9 eV, so the energy at a charge of −3 is less sure. The charges +2 and +1 are stable by 0.09 eV at most, which is within this method's error, so they may not all be stable. Its structure at a charge of −2 and −3 isn't described here, and may differ by bonds that are broken or made. Each charge's spin was chosen at a k-point that splits degenerate levels, and in PBEsol unless another came close there, so a higher one may be the true one. In such a compound of Ir, HSE06's gap may be too wide as well as too narrow, and the levels' depths err with it. The edges' error also passes into the formation energies of charged states, and of those with a shallow or localised carrier.", "The remaining notes are on the crystal's structure and ground state.", "The crystal lies 14 meV per atom above another structure of this formula, one built by analogy with a form of IrSbS, in space group Pca2_1."], "on_the_method": {"known_error": "This sort of defect wasn't checked systematically, but donors' levels deeper than 0.1 eV were 0.4 eV from measured ones on average, and anion vacancies' 0.6 eV; formation energies were 0.5 eV off for Schottky and Frenkel pairs, nearly all in halides, and a like calculation of neutral oxygen vacancies was 0.8 eV off."}}, "run_times": {"this_property": ["Our DFT code, r²SCAN single point (12 atoms, 54 k-points): 9 s on 4 vCPUs (Intel Xeon).", "Our DFT code, HSE06 single point with band energies (12 atoms, 54 k-points, bands at 5 k-points): 49 s on 16 vCPUs (AMD EPYC).", "Our DFT code, r²SCAN single point with band energies (12 atoms, 5×5×5 k-mesh, bands at 4 k-points): 8 s on 4 vCPUs (Intel Xeon).", "Our DFT code, r²SCAN DFPT Γ-point phonons, permittivity and Born charges with their ground state (12 atoms, 5×5×5 k-mesh, further k-points of its own for the field's response): 25 s on 16 vCPUs (AMD EPYC).", "pydefect, finite-size charge corrections, 27 runs: 1 to 2 s each on 4 vCPUs, summing to 52 s.", "Its runs, timed or not, include those on the perfect crystal, and any on an element, but not those behind its hull of competing phases."]}}